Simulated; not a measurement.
{"formula": "AlSb", "crystal": "AlSb", "space_group": "F-43m", "property": "how much a point defect lowers the lattice thermal conductivity", "of": {"defect": "Ti on Al's site", "site": "4a (0, 0, 0)", "charge": -1, "unpaired_electrons": 2, "guest's_distance_from_that_site_in_r²SCAN_Å": 0.0, "masses_amu": {"Ti": 47.9, "Al": 27.0}, "1e20_per_cm3_as_percent_of_the_atoms": 0.3}, "series": ["Defects on Al's site in AlSb, at a charge of −1, as scatterers of heat", "Ti on Al's site in AlSb, at each charge, as a scatterer of heat", "Ti on Al's site in different crystals, at a charge of −1, as a scatterer of heat"], "method": {"programs": "VASP 6.6.1 for the forces, phono3py 4.13 for three-phonon scattering and the Boltzmann equation, FourPhonon 1.3 for four-phonon scattering, and our own scripts for the sum over the three lowest branches, isotope scattering (by Tamura's formula), relaxations, force constants and T-matrix", "steps": ["The defect's spin and starting structure were taken from a separate search of ours in VASP, among several structures. By that search's energies in r²SCAN+rVV10, set against HSE06's band edges, this is its stable charge for Fermi levels from 1.1 to 1.76 eV above the valence-band top, in a gap of 1.76 eV.", "It was relaxed in r²SCAN in supercells of 64 and 216 sites, and from r²SCAN's structure in HSE06 and in PBEsol in 64, each at that method's own lattice constants, in a uniform background charge, with its spin held. Since one k-point can distort a defect in the small supercell, r²SCAN relaxed it there with 4 symmetric ones, and the force that one alone then leaves was taken out of the other two methods' relaxations. Its distances and stretching constants are given for the large supercell in r²SCAN, and for the small one in the other two. ", "In each of those, force constants were calculated for the guest and its first neighbours, and for any far-moved or spin-bearing atoms and their neighbours, by moves of ±0.02 Å, with symmetry used for equivalent atoms. In r²SCAN's small supercell that was done for the nearest 17 atoms, out to about the second neighbours, and every method takes the outer ones' part from there. HSE06 and PBEsol take the change from the small supercell to the large one from r²SCAN. Further out, to about 12 Å, the change in the force constants comes from the defect's strain and the pure crystal's third-order constants.", "Each phonon's rate of scattering is the T-matrix's, which holds to all orders for one defect in an endless crystal (after Mingo and others, 2010). It's averaged over the defect's orientations, multiplied by the concentration, and added to the phonon's other rates. A rate that is given for a frequency is a weighted mean over the phonons within about 12% of it, each scaled to it as the fourth power (or within about 20% and as the square, for the pure crystal's). So near a sharp resonance it can be far from the rate at that very frequency. Mass and bonds interfere, so their separate parts don't add up to the whole. A resonance here is a frequency at which one scattering channel's phase shift rises through an odd multiple of π/2, where that channel scatters as strongly as it can. It may be sharp or very broad, and is counted only if the shift goes on by at least 0.1π before it falls back. The shifts are found with the crystal's spectrum smoothed over about 0.2% of its highest frequency, so a resonance that needs a sharper feature of that spectrum, such as a flat band's edge, isn't counted. In 200 tests on coarser grids of frequencies and wavevectors, 96% gave the same result within 3%. In the others the lowest resonance moved by up to 60%, or was found on only one grid.", "The pure crystal was relaxed in each method, at 0 K and with no thermal expansion. HSE06's was relaxed in r²SCAN with the hybrid's change in the forces and stress added, as found in a supercell of 64 atoms.", "Its harmonic force constants come from moving each atom by ±0.02 Å, in r²SCAN in a supercell of 216 atoms. HSE06's and PBEsol's are those, plus the method's own difference from r²SCAN in 64 atoms. Each supercell has one k-point, away from Γ, and a cutoff of 420 eV. The dipoles' long-range part has VASP's Born charges in PBEsol, and the electronic permittivity in r²SCAN from our DFT code. It's multiplied by 1.05 in HSE06 and 0.91 in PBEsol, as fitted to their distant force constants.", "Its third- and fourth-order constants were fitted to the forces in small, randomly shaken supercells, in r²SCAN and in PBEsol. HSE06 has no fit of its own. It takes r²SCAN's, with the third order multiplied by 1.04, the ratio of the two methods' cubic forces in one shaken supercell.", "The conductivity is the lattice's alone, with three-phonon, four-phonon and natural isotope scattering, and is a mean over directions unless one is named. Relaxation times were summed over a mesh of 29,791 wavevectors, except in the three lowest branches, which our own script summed over 6,000 distinct ones that crowd towards Γ. There the three- and four-phonon rates are interpolated, with the three-phonon ones near Γ calculated on meshes two and four times as fine. For longer waves than were calculated, both are taken to fall as the square of the frequency. What the full solution of the Boltzmann equation adds to the relaxation times' result was taken from a mesh of 9,261 wavevectors, and the tunnelling between branches was added."], "known_error": "This method missed our pass mark against measurements at 300 K. For 11 impurities that give few free carriers, r²SCAN's added thermal resistivity is typically off by a factor of 1.6, either way, where the mark was 1.5. The worst three are off by 2.5 to 3, and the conductivity itself typically by 22%. Of 21 pairs of their samples that differ clearly, 15 are in the right order. A twelfth impurity gave no result. It's much worse for dopants that give free carriers. For five in Si, 3C-SiC and GaN, the measured added resistivity is typically four times r²SCAN's, and can be far more, probably because the carriers' own scattering is left out. So these values aren't those of a crystal with that many free carriers. The change in the force constants is cut off beyond the nearest atoms, in every method alike. Against r²SCAN's own forces for a frozen sound wave, on ten dopants, that put the bonds' part of the scattering off by about 10% in the middle of the acoustic band, and by a typical factor of 1.5 (2.7 at worst) at the lowest frequencies tested, either way. Against published calculations of 12 defects, r²SCAN's added resistivity is within 40% for nine. For three shallow dopants it's about two to four times smaller than theirs, which we haven't explained."}, "results": {"r²SCAN": {"mean_conductivity_at_300_K_without_free_carriers_W_per_m_K": {"pure": 62.6, "1e17 per cm³": 62.5, "1e18 per cm³": 61.5, "1e19 per cm³": 53.7, "1e20 per cm³": 30.7, "1e21 per cm³": 11.4}, "defects_per_cm3_that_lower_it_by": {"a tenth": 6.5e+18, "half": 9.5e+19}, "with_1e20_defects_per_cm3": {"fall_at_300_K_percent": 51, "added_thermal_resistivity_at_300_K_m_K_per_kW": 17, "conductivity_at_300_K_with_part_of_the_scattering_W_per_m_K": {"the change of mass alone": 57.5, "the change of the bonds alone": 31.6}, "other_conductivities_W_per_m_K": {"at 200 K": {"pure": 104, "with_defects": 42.1}, "at 400 K": {"pure": 42.9, "with_defects": 24.2}, "at 600 K": {"pure": 25.1, "with_defects": 16.8}, "with boundaries that limit free paths to 20 nm, at 300 K": {"pure": 6.33, "with_defects": 4.77}, "with boundaries that limit free paths to 100 nm, at 300 K": {"pure": 17.9, "with_defects": 10.5}, "with boundaries that limit free paths to 1000 nm, at 300 K": {"pure": 42.6, "with_defects": 20.3}}, "below_which_half_of_the_heat_is_carried_by_relaxation_times_at_300_K": {"frequency_THz": {"pure": 1.9}, "free_path_nm": {"pure": 350}}, "mean_scattering_rates_of_phonons_at_300_K_per_ns": {"0.5 THz": {"by_the_defects": 0.085, "by_their_mass_alone": 0.002, "by_their_bonds_alone": 0.082, "in_the_pure_crystal": 1.5}, "1 THz": {"by_the_defects": 2.0, "by_their_mass_alone": 0.043, "by_their_bonds_alone": 1.9, "in_the_pure_crystal": 2.8}, "1.5 THz": {"by_the_defects": 37, "by_their_mass_alone": 0.53, "by_their_bonds_alone": 29, "in_the_pure_crystal": 8.6}, "2 THz": {"by_the_defects": 71, "by_their_mass_alone": 2.5, "by_their_bonds_alone": 64, "in_the_pure_crystal": 19}, "3 THz": {"by_the_defects": 36, "by_their_mass_alone": 2.0, "by_their_bonds_alone": 34, "in_the_pure_crystal": 14}}}, "lowest_resonance": "none up to 3.7 THz, below which over 90% of the pure crystal's heat is carried", "the_guest's_neighbours": [{"to": "4 Sb", "distance_Å": 2.75, "stretching_constant_eV_per_Å2": 5.3}], "Al's_neighbours_in_the_pure_crystal": [{"to": "4 Sb", "distance_Å": 2.68, "stretching_constant_eV_per_Å2": 5.0}], "principal_stiffnesses_against_moving_that_atom_alone_eV_per_Å2": {"Ti": [8.4, 8.4, 8.4], "Al in the pure crystal": [8.2, 8.2, 8.2]}}, "PBEsol": {"mean_conductivity_at_300_K_without_free_carriers_W_per_m_K": {"pure": 40.7, "1e17 per cm³": 40.6, "1e18 per cm³": 40.0, "1e19 per cm³": 35.3, "1e20 per cm³": 21.6, "1e21 per cm³": 9.08}, "defects_per_cm3_that_lower_it_by": {"a tenth": 7e+18, "half": 1.2e+20}, "with_1e20_defects_per_cm3": {"fall_at_300_K_percent": 47, "added_thermal_resistivity_at_300_K_m_K_per_kW": 22, "conductivity_at_300_K_with_part_of_the_scattering_W_per_m_K": {"the change of mass alone": 38.8, "the change of the bonds alone": 22.1}, "other_conductivities_W_per_m_K": {"at 200 K": {"pure": 68.7, "with_defects": 30.4}, "at 400 K": {"pure": 28.0, "with_defects": 16.8}, "at 600 K": {"pure": 16.6, "with_defects": 11.6}, "with boundaries that limit free paths to 20 nm, at 300 K": {"pure": 5.02, "with_defects": 3.78}, "with boundaries that limit free paths to 100 nm, at 300 K": {"pure": 12.2, "with_defects": 7.5}, "with boundaries that limit free paths to 1000 nm, at 300 K": {"pure": 25.9, "with_defects": 13.7}}, "below_which_half_of_the_heat_is_carried_by_relaxation_times_at_300_K": {"frequency_THz": {"pure": 1.3}, "free_path_nm": {"pure": 400}}, "mean_scattering_rates_of_phonons_at_300_K_per_ns": {"0.5 THz": {"by_the_defects": 0.15, "by_their_mass_alone": 0.0025, "by_their_bonds_alone": 0.15, "in_the_pure_crystal": 1.7}, "1 THz": {"by_the_defects": 4.9, "by_their_mass_alone": 0.061, "by_their_bonds_alone": 4.7, "in_the_pure_crystal": 3.1}, "1.5 THz": {"by_their_mass_alone": 1.1, "in_the_pure_crystal": 17}, "2 THz": {"by_the_defects": 58, "by_their_mass_alone": 2.6, "by_their_bonds_alone": 56}, "3 THz": {"by_the_defects": 12, "by_their_mass_alone": 0.74, "by_their_bonds_alone": 12}}}, "lowest_resonance": {"frequency_THz": 1.7}, "the_guest's_neighbours": [{"to": "4 Sb", "distance_Å": 2.7, "stretching_constant_eV_per_Å2": 5.7}], "Al's_neighbours_in_the_pure_crystal": [{"to": "4 Sb", "distance_Å": 2.67, "stretching_constant_eV_per_Å2": 5.0}], "principal_stiffnesses_against_moving_that_atom_alone_eV_per_Å2": {"Ti": [8.8, 8.8, 8.9], "Al in the pure crystal": [7.9, 7.9, 7.9]}}}, "structure": {"host": {"cell_in_Å": {"r²SCAN": {"a": 6.184}, "PBEsol": {"a": 6.169}}, "sites_in_r²SCAN": [["Al", "4a", 0.0, 0.0, 0.0], ["Sb", "4c", 0.25, 0.25, 0.25]], "starting_structure": "a measured one from the Crystallography Open Database"}, "the_guest's_place_in_r²SCAN_as_fractions_of_the_cell": [0.0, 0.0, 0.0], "nearby_atoms_in_r²SCAN_in_Å_from_the_guest_with_x_along_a_and_y_in_the_plane_of_a_and_b": [["Ti", 0.0, 0.0, 0.0], ["Sb", 1.59, 1.59, 1.59], ["Sb", -1.59, 1.59, -1.59], ["Sb", 1.59, -1.59, -1.59], ["Sb", -1.59, -1.59, 1.59], ["Al", 3.11, 3.1, 0.02], ["Al", -3.1, -3.1, 0.02], ["Al", -3.1, 0.03, -3.1], ["Al", -0.03, 3.1, -3.1], ["Al", 3.1, 0.03, 3.11], ["Al", -0.03, -3.1, 3.1], ["Al", 3.1, -3.1, -0.02], ["Al", 0.03, -3.1, -3.1], ["Al", 3.1, -0.04, -3.11], ["Al", -3.11, 3.1, -0.03], ["Al", -3.11, -0.03, 3.1], ["Al", 0.03, 3.1, 3.1]]}, "notes": {"on all the methods": ["These values are for this defect alone, spread at random, with no clusters or precipitates. The higher concentrations may be far more than the crystal can dissolve.", "A charged defect comes with free carriers or with other defects that balance its charge, and their own scattering is left out, as is any heat that carriers conduct. For a shallow dopant, the free carriers can scatter more than the dopant does.", "The charge's pull on the ions is included only within the supercell. In 16 tests in r²SCAN, carrying it on to 11 Å by Coulomb's law typically raised the added resistivity by about 10% (from −4 to +21%), so it's probably a little low here, unless other charges screen that pull. The rates at the lowest frequencies typically rose by half, and at most nearly threefold, while some others fell. In 56 more tests it moved the lowest resonance by over 10% in about a tenth, and at most by a factor of two.", "Scattering by the defect's spin, or by its hopping between equivalent distortions, is left out.", "In r²SCAN the defect has less symmetry in the small supercell than in the large one. So where HSE06 and PBEsol split neighbours or stiffnesses that are alike in r²SCAN, that's probably their small supercell's doing.", "Spin–orbit coupling is left out.", "In r²SCAN, the added resistivity at 1e20 per cm³ changes by 0.79% without the finest mesh of wavevectors, by relaxation times, and by 4.7% if the second neighbours' own force constants come from the strain alone.", "The pure crystal's own force constants and scattering rates were calculated once beforehand, in 218 core-hours, which the runs below leave out.", "VASP prints its BRMIX warning once in a charged cell's first, rough run, since that starts from neutral atoms' density. That one is harmless."], "on PBEsol": ["Left free, it lost some of the symmetry of r²SCAN's structure in the small supercell, but gained only 2 meV by that. The single k-point lacks that symmetry too and is the likely cause, so it was relaxed again with the symmetry held, and that is the structure used."]}, "run_times": ["r²SCAN relaxation in VASP, 5 runs (64 to 216 atoms): 244 to 4,839 s each on 32 vCPUs (AMD EPYC, Intel Xeon).", "r²SCAN relaxation in VASP (64 atoms): 182 s on 16 vCPUs (Intel Xeon).", "r²SCAN force constants in VASP, 2 runs (64 atoms): 457 to 2,091 s each on 16 vCPUs (AMD EPYC).", "the change in the force constants, and the supercell's stability, 4 runs: 1 to 2 s each on 4 vCPUs (AMD EPYC).", "r²SCAN force constants in VASP, 2 runs (216 atoms): 3,264 to 4,615 s each on 32 vCPUs (AMD EPYC).", "the T-matrix, and the Boltzmann equation in phono3py, 3 runs: 362 to 380 s each on 16 vCPUs (AMD EPYC, Intel Xeon).", "the scattering's phase shifts, for any resonances, 3 runs: 77 to 94 s each on 16 vCPUs (AMD EPYC, Intel Xeon).", "HSE06 relaxation in VASP (64 atoms): 984 s on 32 vCPUs (AMD EPYC).", "HSE06 single point, with the orbitals' phases, in VASP (64 atoms): 352 s on 32 vCPUs (Intel Xeon).", "HSE06 force constants in VASP (64 atoms): 2,655 s on 32 vCPUs (Intel Xeon).", "PBEsol relaxation in VASP, 2 runs (64 atoms): 255 to 396 s each on 16 vCPUs (Intel Xeon).", "PBEsol force constants in VASP (64 atoms): 428 s on 16 vCPUs (AMD EPYC)."]}